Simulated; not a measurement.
{"formula": "LuAlO3", "space_group": "Cmcm", "property": "orbital make-up of the electronic states", "method": {"name": "r²SCAN, with Löwdin's projections of the states", "program": "our DFT code", "known_error": "In our tests on 61 crystals, our DFT code and VASP agreed within 0.05 eV on a centre and 1 point on a share nine times in ten, but another choice of orbitals often changes a share by 10 to 60% of itself, and typically moves a centre by 0.1 eV, or by 0.3 for an early metal's d and 0.7 for a metal's p."}, "notes": ["Our DFT code projects the states on free atoms' orbitals, made orthogonal by Löwdin's method, and our own script averages over energy, so counts and shares are approximate.", "A shell's centre is the mean energy of the middle 80% of its filled states, over all its element's atoms, and its marks are the means around their 10% and 90% points. Its count includes its share of the bonds, so a formally empty shell has one too.", "What a shell has below the lowest energy that is counted, as in the 2s bands of N, O and F, is left out, so its count can be short.", "Energies are from the valence-band top, and states are counted down to −12 eV. A shell may have gaps between its marks, so its centre is a mean and needn't be a level. Weight in a distant band can pull a mark far out, and the centre too.", "The shares of the highest filled and the lowest empty state are means over any states that are degenerate with them. Those within 0.3 eV can differ, since a flatter band nearby can outweigh that state.", "The d shell of Lu is wide enough to take in part of the neighbours' states, so its weight in the filled states can be too high.", "r²SCAN puts Lu's filled 4f levels too high, so their centre is too shallow, and their share of the highest filled states can be too high.", "These states are calculated without spin–orbit coupling, which would split Lu 4f.", "The remaining notes are on the crystal's structure and ground state.", "The gap in r²SCAN is typically 20 to 30% too narrow, by our tests."], "caution": "Some of these results are doubtful; see the notes after them.", "structure": {"cell": {"a": 11.059, "b": 6.355, "c": 10.317}, "sites": [["Lu", "4a", 0, 0, 0], ["Lu", "8e", 0.3323, 0, 0], ["Al", "4c", 0, 0.3804, 0.25], ["Al", "8g", 0.1397, 0.8063, 0.25], ["O", "4c", 0, 0.9461, 0.25], ["O", "8f", 0, 0.3169, 0.0831], ["O", "8g", 0.1361, 0.5272, 0.25], ["O", "16h", 0.1758, 0.1574, 0.5875]], "relaxed_in": "r²SCAN", "starting_structure": "a calculated one from the Materials Project"}, "values": {"filled_shells": {"Lu 5d": {"electrons_per_atom": 1.1, "centre_eV": -3.07, "lower_mark_eV": -4.8, "upper_mark_eV": -1.2}, "Lu 4f": {"electrons_per_atom": 14.0, "centre_eV": -2.04, "lower_mark_eV": -2.4, "upper_mark_eV": -1.5}, "Al 3p": {"electrons_per_atom": 0.7, "centre_eV": -3.7, "lower_mark_eV": -4.8, "upper_mark_eV": -1.8}, "O 2p": {"electrons_per_atom": 5.1, "centre_eV": -2.53, "lower_mark_eV": -4.6, "upper_mark_eV": -0.8}}, "shares_within_0.3_eV_of_the_valence_band_top_percent": {"O 2p": 84, "Lu 4f": 13, "Lu 5d": 1, "the rest": 2}, "shares_within_0.3_eV_of_the_conduction_band_bottom_percent": {"O 2p": 5, "Al 3p": 4, "Lu 5d": 1, "the rest": 90}, "shares_of_the_highest_filled_state_percent": {"O 2p": 88, "Lu 4f": 11, "the rest": 1}, "shares_of_the_lowest_empty_state_percent": {"O 2p": 2, "Al 3p": 2, "Lu 5d": 1, "the rest": 95}}, "ground_state": {"method": "r²SCAN", "program": "our DFT code", "energy_above_hull_meV_per_atom": 112, "magnetic_order": "none"}, "notes_on_the_results": {"notes": ["The rest of the states lies in shells that aren't named, such as most elements' outer s, or in no orbital, as between the atoms. At the conduction-band bottom it is so large that the named shells are a poor description. Most metals' empty p shells aren't projected on, so their neighbours' counts and shares take in part of that weight.", "The remaining notes are on the crystal's structure and ground state.", "Started from a learned potential's guess instead, DFT relaxes the crystal into another form, with space group P6_3/mmc and 11.29 Å³ per atom, which is 29 meV per atom lower.", "Another structure of this formula, one from the Materials Project in space group Pnma, lies 104 meV per atom below the crystal."]}, "run_times": {"this_property": ["Our DFT code, r²SCAN single point with density of states (30 atoms, 75 k-points, 600-point k-mesh for the density of states): 82 s on 16 vCPUs (Intel Xeon)."]}}